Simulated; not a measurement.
{"formula": "Zr3AlC2", "space_group": "P6_3/mmc", "property": "dilute substitutional solute", "of": {"solute": "O", "on_the_site_of": "C"}, "method": {"name": "r²SCAN supercell, relaxed in a fixed cell and corrected for its strain", "program": "dft", "known_error": "In pure non-magnetic metals, plain r²SCAN missed 22 measured heats of solution by 0.13 eV on average and up to 0.5, 32 changes of volume by 0.6 Å³ and up to 3.8, with transition metals' the worst, and 18 bindings with a vacancy by 0.07 eV and up to 0.2, and all three heats at saturation were 0.3 to 0.7 eV too high; no compound was checked."}, "notes": ["One atom of O took the place of one of C in a supercell of 108 atoms that repeats every 10.0 Å, and the atoms were relaxed in the fixed cell."], "structure": {"cell": {"a": 3.335, "c": 19.938}, "sites": [["Zr", "2a", 0, 0, 0], ["Zr", "4f", "1/3", "2/3", 0.1304], ["Al", "2b", 0, 0, 0.25], ["C", "4f", "1/3", "2/3", 0.5709]], "relaxed_in": "r²SCAN", "starting_structure": "a calculated one from the Open Quantum Materials Database"}, "values": {"replaces": "C", "heat_of_solution_from_its_element_eV": -5.56, "chemical_potential_of_the_replaced_atom_for_that_heat_from_its_element_eV": -1.72, "heat_of_solution_at_saturation_eV": 0.23, "change_of_volume_Å3_per_solute_atom": -4.4}, "ground_state": {"method": "r²SCAN", "program": "dft", "energy_above_hull_meV_per_atom": 18, "magnetic_order": "none"}, "notes_on_the_results": {"notes": ["Its heat of solution on C is −5.56 eV, counted from O₂ molecules, so dissolving it gives off heat. That is for the growth of the host that favours the solute most, with a chemical potential, counted from the element at 0 K, of −1.72 eV for C, in equilibrium with solid Zr₆Al₇ (structure by analogy), solid ZrAl₂ from the Materials Project and solid Zr₆C₅ from Alexandria. At saturation the heat on C is 0.23 eV, with chemical potentials, counted from the elements at 0 K, of −5.79 eV for O and −1.72 eV for C, in equilibrium with solid Zr₆Al₇ (structure by analogy), solid ZrAl₂ from the Materials Project, solid Zr₆C₅ from Alexandria and solid Zr₆C₅O from Alexandria. That heat depends on how stable solid Zr₆Al₇, solid Zr₆C₅ and solid Zr₆C₅O really are, for which only a predicted structure was used. The higher the heat at saturation, the less dissolves there. The other elements' sites weren't calculated, and may be cheaper.", "Relaxing moves the nearest atoms: 6 Zr by 0.02 Å outwards on average. The O stays on the site, and as nearest neighbours has 6 Zr at 2.28 to 2.42 Å. By the cell's stress and the host's bulk modulus, each atom of O would shrink the crystal by 4.4 Å³, or 28% of a mean atom's volume. This state has no moments, and no run started with one on the solute.", "No site between the atoms was calculated. The cell was relaxed again after the O had been pushed 0.3 Å off its place, so that no symmetry could hold it. That gained no more than 0.02 eV. A lower form may still have been missed. Zero-point motion and the entropy of vibrations are left out."]}, "run_times": {"this_property": ["Choice of a supercell: 2 s on 16 vCPUs (AMD EPYC).", "r²SCAN single point (12 atoms, 972 k-points): 17 s on 4 vCPUs (AMD EPYC).", "r²SCAN single point, 2 runs (12 atoms, 972 k-points): 11 to 12 s each on 4 vCPUs (AMD EPYC).", "r²SCAN single point, 2 runs (108 atoms): 2.1 min (108 k-points) and 2.1 min (18 k-points, spin-polarised) on 16 vCPUs (AMD EPYC).", "r²SCAN relaxation in a fixed cell, 3 runs (108 atoms, 18 k-points): from 75 s to 2.7 min (both of those: 5 steps) on 16 vCPUs, summing to 5.3 min.", "Together these used 2.6 vCPU-hours.", "Its runs, timed or not, include those on the perfect crystal, but not any shared ones behind its elements' energies and its competing phases."]}}